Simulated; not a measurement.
{"formula": "C6H4Cl8N2P4", "space_group": "P2_1/c", "property": "spin–orbit splittings at the band edges", "method": {"name": "r²SCAN with spin–orbit coupling", "program": "dft", "known_error": "In our tests on 11 semiconductors with no atom heavier than tellurium, r²SCAN's split-off energies were typically 5% under the measured ones (in Carrier and Wei, arXiv:cond-mat/0403409), while its gaps are usually too narrow, and its spin splittings have had only one test against measurement (Sakano et al., arXiv:1205.3005)."}, "notes": ["The bands, and so the gap, were made self-consistent with spin–orbit coupling, with no atom moved.", "The crystal has an inversion, which with time reversal keeps every level twofold, so no band's spins are split.", "Coordinates of k are in the reciprocal axes of the conventional cell.", "The remaining notes are on the crystal's structure and ground state.", "In a crystal of molecules, the gap in r²SCAN+rVV10 was typically 35 to 45% narrower than by G₀W₀ in our tests."], "values": {"r²SCAN_gap_without_the_coupling_eV": 3.5, "r²SCAN_gap_with_the_coupling_eV": 3.5, "valence_top_at": "zone-boundary point k = (0.5, 0, 0)", "conduction_bottom_at": "near k = (0.04, 0, 0.23)", "valence_spin_splitting_meV": 0, "valence_spin_splitting_coefficient_α_eV_Å": 0, "conduction_spin_splitting_meV": 0, "conduction_spin_splitting_coefficient_α_eV_Å": 0}, "structure": {"cell": {"a": 6.302, "b": 20.183, "c": 7.541, "beta": 113.81}, "sites": [["C", "4e", 0.0417, 0.0617, 0.0871], ["C", "4e", 0.185, 0.5386, 0.5031], ["C", "4e", 0.2269, 0.0233, 0.0905], ["H", "4e", 0.3273, 0.5693, 0.5061], ["H", "4e", 0.4024, 0.0418, 0.1623], ["P", "4e", 0.1135, 0.1988, 0.0764], ["P", "4e", 0.1292, 0.1403, 0.414], ["N", "4e", 0.0853, 0.1255, 0.1786], ["Cl", "4e", 0.1547, 0.5956, 0.0669], ["Cl", "4e", 0.1841, 0.6993, 0.6785], ["Cl", "4e", 0.3517, 0.1733, 0.9621], ["Cl", "4e", 0.375, 0.0697, 0.5576]], "relaxed_in": "r²SCAN+rVV10", "starting_structure": "a measured one from the Crystallography Open Database"}, "ground_state": {"method": "r²SCAN+rVV10", "program": "dft", "energy_above_hull_meV_per_atom": 158, "magnetic_order": "none"}, "notes_on_the_results": {"notes": ["Without the coupling, neither edge is a threefold level that lies clear of the other bands, so no split-off energy is given."]}, "run_times": {"this_property": ["r²SCAN single point, 2 runs (48 atoms): 12 s (12 k-points) and 40 s (60 k-points) on 16 vCPUs (Intel Xeon).", "r²SCAN single point with band energies, 3 runs (48 atoms, 12 k-points): from 13 s (bands at 11 k-points) to 69 s (bands at 66 k-points) on 16 vCPUs, summing to 2.1 min.", "r²SCAN+SOC single point with band energies (48 atoms, 12 k-points, with a search for the band edges over many further k-points): 53 s on 16 vCPUs (Intel Xeon).", "Together these used 62 vCPU-minutes."]}}